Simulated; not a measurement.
{"material": "amorphous SiO₂/largely crystalline HfO₂ with an oxide layer of 75% Ra and 25% Y", "family": "dipole layers between amorphous silica and largely crystalline hafnia", "design": {"dopant": "Ra", "codopant": "Y", "share": 25}, "added_cations_1e14_per_cm2": {"Ra": 5.44, "Y": 1.81}, "method": "Learned potentials made this structure. NEP89 quenched the two films, and PET-MAD relaxed them, and then, with every mass set to 25 u, melted the middle of the stack at 5000 K, held it at 3200 K for 4.5 ps, cooled it to 1400 K in 9 ps and then to 100 K, and relaxed it. r²SCAN at 500 eV (PAW, Γ point, dipole correction) then relaxed it for up to 12 steps, towards 0.12 eV/Å. Atoms tagged 0 stayed where the potentials put them, and those tagged 2 moved as one body. The undoped stacks' and crystalline oxides' values were calculated beforehand in the DFT code, with the same PAW files. A threshold shift is the vacuum step of a blank, which is the same stack with a layer of HfO₂, less this stack's.", "check_against_measurements": "This method missed its check: for six elements, differences between mean shifts were 0.32 V off, where 0.25 was allowed and predicting no change gives 0.44. That supports a large change's direction, and not its size. The other quantities are unchecked. No measured shift was compared for Ra. Measured with Y alone, in other stacks: −0.14 V for 0.1 nm of its oxide, and −0.22 V for 0.7 nm (Zheng et al., IEEE Transactions on Electron Devices, 2022).", "limits": "There is no silicon channel, gate metal or fixed charge, and the layer was put at the interface by hand. The potentials have no explicit long-range electrostatics. PET-MAD's energies favour large dipoles more than r²SCAN's do, so it probably exaggerates differences between layers. The slab's free faces can set its gap. The melt's height is fixed by an assumed volume for each oxide, which the added thickness mostly repeats.", "note": "This is one small glass. Its step scatters from glass to glass by 0.6 to 1.2 V, depending on the layer, so only the mean of many is a prediction. A state's shares are as the DFT code divides it among the atoms, and another division would give other shares.", "zero_of_the_shifts": "The blank only adds HfO₂ to HfO₂, which should shift nothing, yet its vacuum step lies 0.26 ± 0.05 V from that of the stack with no layer, for an unknown cause. So the zero of these shifts is unsure by about that much, and those from the blank were mostly more negative than the measured ones.", "threshold_shift_of_all_cells_V": {"mean": -0.952, "standard_error": 0.089, "cells": 128, "mean_from_the_stack_with_no_layer": -0.687}, "r2SCAN": {"vacuum_step_hafnia_less_silica_eV": -1.288, "slab_gap_eV": 3.959, "highest_filled_state_shares": {"O": 0.91, "Si": 0.04, "Hf": 0.0, "Ra": 0.05, "Y": 0.0}, "lowest_empty_state_shares": {"O": 0.58, "Si": 0.02, "Hf": 0.2, "Ra": 0.19, "Y": 0.01}, "threshold_shift_V": -0.537, "largest_force_left_eV_per_angstrom": 0.103, "dopants": {"Ra": {"effective_coordination_number": 5.89, "oxygen_bond_angstrom": 2.798, "share_of_its_oxygens_on_Si": 0.41, "share_of_its_oxygens_on_Hf": 0.65}, "Y": {"effective_coordination_number": 4.75, "oxygen_bond_angstrom": 2.225, "share_of_its_oxygens_on_Si": 0.7, "share_of_its_oxygens_on_Hf": 0.4}}, "Si_O_Si_bridges": 41, "oxygens_on_one_Si": 14, "O_O_bonds": 0}, "structure_from_the_learned_potentials": {"cell_angstrom": [10.5, 10.5, 30.0], "elements": "O Si O O O O O O Si Si O O O Si O O O Si O O Si O O O Si Si O Si Si Si Si O O O O O O Si Si O Si O Si O O O O O Si Si O O O Si O O O Si O O Si O Si O O Si Si O O O O O Hf O O O Hf O O O O O O O O O Hf O Hf O O O O O O O Hf O O O O O Hf O Hf O O O Hf O Hf Hf Hf O O O Hf O Hf Hf O O O Hf Hf O Hf O Hf O O Hf O O O Hf O Hf Hf Hf O Hf O O O Ra O Y Ra Ra O O O Ra O Y Ra Ra O O O", "tags": "11000011000111110101000110110001100010001001010111000100100101010110100021211122221122221212212211122111121222221212111121122122212211111212211111111111111111111", "positions_angstrom": [[7.697, 4.146, 11.839], [0.736, 1.236, 9.415], [7.84, 9.416, 5.776], [8.157, 5.403, 7.566], [1.144, 0.239, 6.023], [3.814, 4.537, 5.764], [8.509, 8.892, 12.478], [6.662, 0.946, 9.868], [5.002, 1.686, 6.299], [2.759, 5.348, 6.726], [5.724, 2.92, 5.553], [6.055, 2.44, 12.987], [4.756, 9.621, 10.265], [2.666, 3.283, 16.554], [7.256, 8.996, 10.156], [5.219, 5.779, 10.131], [7.448, 3.324, 9.074], [8.73, 5.362, 11.398], [1.737, 1.59, 8.145], [1.178, 2.742, 16.253], [8.158, 5.497, 5.938], [0.932, 2.723, 5.825], [3.029, 6.828, 6.145], [9.31, 4.954, 9.933], [8.326, 8.239, 11.031], [9.995, 9.21, 8.829], [9.781, 8.459, 10.274], [1.902, 10.42, 11.989], [6.322, 9.556, 6.342], [4.019, 7.942, 6.761], [8.679, 4.283, 8.616], [5.05, 7.567, 12.044], [2.944, 5.963, 11.642], [1.177, 5.092, 6.625], [6.14, 9.698, 7.96], [0.122, 8.522, 5.78], [3.398, 2.827, 17.965], [4.744, 5.787, 8.623], [5.435, 4.437, 6.007], [9.903, 0.354, 8.878], [4.495, 6.075, 11.585], [5.652, 0.36, 5.682], [0.051, 3.935, 6.403], [5.267, 4.941, 12.523], [9.838, 3.474, 7.798], [5.43, 3.103, 10.512], [8.956, 8.503, 7.816], [1.577, 0.239, 10.419], [10.336, 2.755, 15.249], [6.17, 2.365, 9.234], [4.578, 7.365, 8.197], [5.369, 8.294, 5.929], [9.338, 4.465, 5.449], [4.485, 9.09, 11.78], [8.583, 6.984, 5.538], [2.973, 9.179, 6.67], [0.156, 2.39, 10.344], [1.333, 9.26, 6.627], [5.412, 1.902, 7.844], [6.576, 0.911, 18.365], [9.041, 8.372, 6.194], [3.798, 2.677, 15.534], [1.845, 1.586, 6.526], [2.722, 1.167, 12.642], [5.596, 4.886, 7.57], [6.11, 3.655, 11.947], [6.151, 9.94, 9.523], [3.397, 1.702, 6.116], [9.977, 5.74, 12.335], [3.217, 5.222, 8.309], [0.969, 8.95, 8.184], [6.674, 5.241, 5.309], [6.473, 7.696, 24.265], [1.325, 1.472, 19.859], [10.429, 5.957, 24.638], [0.136, 6.134, 17.554], [4.881, 1.563, 17.266], [4.588, 7.632, 18.955], [2.371, 9.454, 24.686], [5.176, 9.445, 24.635], [2.689, 4.198, 22.862], [10.47, 4.209, 22.675], [6.411, 8.814, 17.318], [6.718, 5.82, 19.689], [2.371, 5.948, 24.679], [7.945, 0.699, 22.874], [6.471, 0.696, 24.262], [7.617, 9.45, 24.691], [8.604, 5.827, 18.894], [10.476, 0.7, 22.678], [4.686, 0.072, 15.932], [10.421, 2.461, 24.629], [2.695, 0.698, 22.87], [3.883, 6.287, 20.98], [5.226, 7.69, 22.676], [7.948, 7.703, 22.88], [5.684, 7.278, 20.636], [8.934, 7.924, 18.933], [8.926, 7.446, 14.608], [5.219, 4.195, 22.669], [2.365, 2.452, 24.68], [6.382, 2.886, 16.884], [3.05, 0.626, 20.32], [9.213, 1.834, 16.013], [8.147, 2.148, 17.627], [10.478, 7.714, 22.686], [2.893, 9.098, 12.02], [7.942, 4.204, 22.868], [3.809, 5.947, 23.152], [7.612, 2.45, 24.68], [9.06, 5.953, 23.164], [1.222, 4.202, 24.258], [4.374, 8.943, 17.34], [5.224, 0.692, 22.674], [9.142, 2.325, 21.051], [5.174, 5.941, 24.63], [10.216, 7.871, 20.581], [1.225, 9.343, 20.381], [2.749, 7.897, 20.008], [1.968, 6.794, 16.702], [5.17, 2.448, 24.627], [9.738, 4.265, 15.248], [9.229, 6.049, 20.868], [1.227, 7.703, 24.268], [1.222, 0.702, 24.263], [3.811, 2.306, 20.978], [3.811, 9.449, 23.157], [7.617, 5.946, 24.689], [9.055, 2.454, 23.155], [1.245, 6.669, 20.078], [10.427, 9.461, 24.649], [3.806, 2.449, 23.15], [3.915, 7.454, 16.091], [3.931, 0.17, 18.549], [3.787, 9.349, 21.046], [9.545, 6.08, 15.85], [7.897, 6.068, 16.986], [6.467, 4.197, 24.257], [7.582, 9.512, 18.791], [9.064, 9.453, 23.169], [2.696, 7.701, 22.873], [10.118, 0.716, 20.511], [8.609, 3.794, 18.624], [6.542, 9.0, 20.305], [2.667, 4.914, 16.65], [1.563, 3.836, 11.941], [9.114, 9.528, 21.061], [4.452, 1.275, 13.868], [5.41, 5.363, 17.155], [6.576, 8.239, 14.392], [0.925, 7.002, 15.084], [2.367, 8.308, 17.996], [9.038, 0.569, 18.744], [8.854, 1.208, 12.176], [7.839, 6.706, 11.182], [0.007, 7.837, 13.172], [6.494, 3.041, 20.656], [1.452, 4.089, 20.283], [5.282, 9.986, 12.867], [0.107, 2.334, 13.749], [0.598, 9.911, 12.782]]}, "structure_after_r2SCAN": {"cell_angstrom": [10.5, 10.5, 30.0], "elements": "O Si O O O O O O Si Si O O O Si O O O Si O O Si O O O Si Si O Si Si Si Si O O O O O O Si Si O Si O Si O O O O O Si Si O O O Si O O O Si O O Si O Si O O Si Si O O O O O Hf O O O Hf O O O O O O O O O Hf O Hf O O O O O O O Hf O O O O O Hf O Hf O O O Hf O Hf Hf Hf O O O Hf O Hf Hf O O O Hf Hf O Hf O Hf O O Hf O O O Hf O Hf Hf Hf O Hf O O O Ra O Y Ra Ra O O O Ra O Y Ra Ra O O O", "tags": "11000011000111110101000110110001100010001001010111000100100101010110100021211122221122221212212211122111121222221212111121122122212211111212211111111111111111111", "positions_angstrom": [[7.7, 4.157, 11.829], [0.746, 1.222, 9.419], [7.84, 9.416, 5.776], [8.157, 5.403, 7.566], [1.144, 0.239, 6.023], [3.814, 4.537, 5.764], [8.556, 8.839, 12.473], [6.676, 0.948, 9.86], [5.002, 1.686, 6.299], [2.759, 5.348, 6.726], [5.724, 2.92, 5.553], [6.105, 2.415, 12.97], [4.8, 9.583, 10.27], [2.859, 3.232, 16.514], [7.325, 9.033, 10.14], [5.218, 5.757, 10.124], [7.448, 3.324, 9.074], [8.722, 5.377, 11.377], [1.737, 1.59, 8.145], [1.376, 2.705, 16.166], [8.158, 5.497, 5.938], [0.932, 2.723, 5.825], [3.029, 6.828, 6.145], [9.319, 4.948, 9.926], [8.358, 8.225, 11.019], [9.995, 9.21, 8.829], [9.81, 8.434, 10.256], [1.952, 10.428, 11.96], [6.322, 9.556, 6.342], [4.019, 7.942, 6.761], [8.679, 4.283, 8.616], [5.069, 7.525, 12.041], [2.943, 5.976, 11.634], [1.177, 5.092, 6.625], [6.14, 9.698, 7.96], [0.122, 8.522, 5.78], [3.546, 2.78, 17.943], [4.744, 5.787, 8.623], [5.435, 4.437, 6.007], [9.903, 0.354, 8.878], [4.494, 6.05, 11.576], [5.652, 0.36, 5.682], [0.051, 3.935, 6.403], [5.252, 4.902, 12.502], [9.838, 3.474, 7.798], [5.438, 3.098, 10.507], [8.956, 8.503, 7.816], [1.623, 0.225, 10.383], [10.502, 2.724, 15.207], [6.173, 2.362, 9.234], [4.578, 7.365, 8.197], [5.369, 8.294, 5.929], [9.338, 4.465, 5.449], [4.52, 9.048, 11.784], [8.583, 6.984, 5.538], [2.973, 9.179, 6.67], [0.169, 2.366, 10.348], [1.333, 9.26, 6.627], [5.412, 1.902, 7.844], [6.774, 0.772, 18.335], [9.041, 8.372, 6.194], [4.002, 2.58, 15.538], [1.845, 1.586, 6.526], [2.802, 1.16, 12.602], [5.596, 4.886, 7.57], [6.129, 3.638, 11.939], [6.181, 9.937, 9.526], [3.397, 1.702, 6.116], [9.935, 5.779, 12.339], [3.217, 5.222, 8.309], [0.969, 8.95, 8.184], [6.674, 5.241, 5.309], [6.71, 7.56, 24.218], [1.534, 1.374, 19.841], [10.666, 5.821, 24.592], [0.414, 6.074, 17.466], [5.058, 1.493, 17.264], [4.796, 7.512, 18.893], [2.608, 9.317, 24.639], [5.413, 9.309, 24.588], [2.927, 4.062, 22.815], [10.708, 4.073, 22.628], [6.617, 8.665, 17.277], [6.919, 5.681, 19.644], [2.609, 5.812, 24.633], [8.183, 0.563, 22.827], [6.709, 0.56, 24.215], [7.855, 9.314, 24.644], [8.789, 5.665, 18.873], [10.714, 0.564, 22.631], [4.913, 0.007, 15.923], [10.659, 2.324, 24.582], [2.933, 0.562, 22.824], [4.084, 6.185, 20.938], [5.464, 7.554, 22.63], [8.185, 7.567, 22.834], [5.882, 7.15, 20.562], [9.155, 7.783, 18.884], [9.102, 7.529, 14.712], [5.456, 4.059, 22.622], [2.603, 2.316, 24.634], [6.57, 2.821, 16.975], [3.233, 0.496, 20.294], [9.385, 1.813, 15.994], [8.348, 2.045, 17.623], [10.716, 7.578, 22.639], [2.925, 9.092, 12.01], [8.18, 4.068, 22.822], [4.047, 5.811, 23.105], [7.85, 2.314, 24.633], [9.298, 5.817, 23.118], [1.459, 4.066, 24.211], [4.579, 8.866, 17.29], [5.462, 0.556, 22.627], [9.369, 2.165, 21.017], [5.412, 5.805, 24.584], [10.427, 7.733, 20.519], [1.449, 9.235, 20.333], [2.955, 7.785, 19.936], [2.191, 6.733, 16.571], [5.408, 2.312, 24.58], [9.947, 4.25, 15.189], [9.456, 5.935, 20.846], [1.465, 7.567, 24.222], [1.46, 0.566, 24.216], [4.024, 2.156, 20.943], [4.049, 9.313, 23.11], [7.855, 5.81, 24.642], [9.293, 2.317, 23.108], [1.464, 6.556, 20.004], [10.665, 9.325, 24.602], [4.043, 2.313, 23.104], [4.141, 7.43, 15.984], [4.114, 0.084, 18.523], [4.005, 9.216, 21.005], [9.762, 6.061, 15.825], [8.139, 5.903, 16.98], [6.705, 4.061, 24.21], [7.792, 9.374, 18.716], [9.302, 9.317, 23.122], [2.934, 7.565, 22.826], [10.334, 0.58, 20.433], [8.872, 3.645, 18.638], [6.774, 8.857, 20.24], [2.91, 4.862, 16.531], [1.548, 3.853, 11.967], [9.347, 9.395, 21.024], [4.536, 1.198, 13.84], [5.615, 5.294, 17.091], [6.644, 8.106, 14.368], [1.136, 6.96, 14.975], [2.593, 8.21, 17.925], [9.258, 0.432, 18.68], [8.928, 1.162, 12.15], [7.819, 6.705, 11.116], [0.073, 7.856, 13.17], [6.717, 2.806, 20.629], [1.675, 3.976, 20.274], [5.332, 9.917, 12.874], [0.221, 2.268, 13.714], [0.63, 9.942, 12.736]]}, "run_times": ["melt and quench of 2 cells with the learned potential PET-MAD, 64 runs (161 atoms): 4,298 to 8,013 s each on 4 vCPUs (AMD EPYC).", "r²SCAN relaxation, 128 runs (161 atoms): 317 to 2,439 s each on 16 vCPUs (AMD EPYC, Intel Xeon).", "HSE06 single point, 4 runs (161 atoms): 705 to 939 s each on 16 vCPUs (AMD EPYC, Intel Xeon)."]}